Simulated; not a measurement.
{"property": "binding of a point defect to a dislocation", "host": "SiC", "host_structure": "4H", "dislocation": "threading edge (a-type) dislocation", "burgers_vector": "1/3⟨11-20⟩, 3.08 Å long", "line": "[0001]", "glide_plane": "{1-100}", "form": "a bonding from a further search", "defect": "Cu in place of Si", "series": ["Substitutes for Si, and its vacancy, at the threading edge (a-type) dislocation in 4H-SiC, by defect", "Cu in place of Si at the dislocations of 4H-SiC, by dislocation"], "definition": "The defect's energy in the perfect crystal less that at its best place found at the core, each over the same cell without it, so that a positive value means attraction. The defect is defined by the atoms added and removed, and may take any shape. The main value has the Fermi level at the middle of each method's own gap, and on each side the charge that HSE06 makes stable there, among those found. The cores' own bands keep their filling.", "cell": "A periodic cell of 480 atoms, 10.1 Å long along the line, has two straight dislocations of opposite sign. Each lies 14 Å from the nearest other, and the cell was strained to cancel its mean stress, except along the line. One dislocation takes the defect.", "method": "Plane-wave PAW DFT in our DFT code, at 0 K, with no vibrations or spin–orbit coupling. Every run has a cutoff of 330 eV (the middle of its fade, and below the program's default for many elements) and Gaussian smearing of 0.01 eV. r²SCAN relaxed the structures, at its own lattice. The values in HSE06 and a dielectric-dependent r²SCAN hybrid (15.1% exact exchange, which is 1/ε∞ in r²SCAN) are single points on those. Each supercell's energy follows our DFT code's search for lower electronic states, magnetic ones included. The reference is a perfect supercell of 480 atoms with the same length along the line. Forces are under 0.02 eV/Å, at the k-point (¼, ¼, ¼). Charged cells have Kumagai and Oba's correction, with r²SCAN's static permittivity (a mean of 10.0), and the two cells are aligned by the potential at the atoms farthest from the cores. A charge counts only where our own test finds its carriers bound to the defect, and not spread through the cell or along a core. A carrier that only a hybrid's own relaxation would trap is missed.", "search": "At the core the learned potential PET-MAD made 74 relaxations, from unlike sites and from random leaps. At each charge of the main search another learned potential relaxed 54 starts. DFT relaxed 30 structures: the lowest of those and some sites picked for their strain or bonding, and at other charges its own lowest and some with a bond opened. The perfect crystal was searched likewise, with 17 in DFT.", "known_errors": "This kind of calculation missed its small check against measurements. In Si, r²SCAN binds neutral O 44% and neutral B 90% more strongly than measured, and neutral Au 53% more weakly, though measurements average over sites. A weaker check of sites, mostly against images of nitride alloys, passed with 9 of 10: in eight cases in GaN, AlN and diamond (four from one experiment) r²SCAN puts the solute on the observed side of the core, as its size alone would, and in GaN it picks the dislocation that gathers more Al, but not the one that gathers more Mg. Binding energies in other hosts, and the charge levels, are unchecked. In 15 repeats, a cell with 1.8 times the atoms changed r²SCAN's binding by 0.025 eV (3%) on average, and by up to 0.08 eV (20%) for a charged dopant in GaAs. In 5, a longer line changed it by 0.016 eV (1%) on average. In 29 random cases, two searches from different seeds, one twice as wide and neither with exchanges of atoms, gave main values within 0.05 eV in 25. For a vacancy and an interstitial in SiC they differed by 0.6 and 0.7 eV (19 and 66%). In 6 cases the energy at some charge differed by over 0.1 eV, so the other charges and the levels are less sure. On 67 bindings in 14 semiconductors, r²SCAN in VASP differed by 0.024 eV (2%) on average, and at most by 0.18 eV (43%), for Cu in InP. That leaves out five in which VASP ended in another spin state, and those in which it gave no value. In 58 tests of r²SCAN, PBEsol and RPBE on small cells, these settings gave forces within 0.5% of those at 600 eV with the default cores.", "doubts": ["Some of these results are doubtful; see the notes after them."], "charge": {"at_the_core": -1, "in_the_perfect_crystal": -1}, "binding_energy_eV": {"r²SCAN": 2.93, "HSE06": 3.05, "dielectric-dependent r²SCAN hybrid": 3.04}, "agreement": "All find attraction. They span 0.12 eV, or 4% of their mean size.", "by_charge": {"+3": {"r²SCAN at the core": "leaves holes in a band", "r²SCAN in the perfect crystal": "leaves holes in a band"}, "+2": {"r²SCAN at the core": "not calculated", "r²SCAN in the perfect crystal": "leaves holes in a band"}, "+1": {"r²SCAN at the core": "3 C at 1.97–2.24 Å, 0.0 μB, but not stable while the clean core is neutral, so the core itself may hold these carriers", "r²SCAN in the perfect crystal": "4 C at 1.99–2.00 Å, 2.0 μB"}, "0": {"r²SCAN at the core": "3 C + 1 Si at 1.99–2.47 Å, 1.0 μB", "r²SCAN in the perfect crystal": "4 C at 2.00–2.01 Å, 3.0 μB", "binding_eV": {"r²SCAN": 2.82, "HSE06": 2.97}}, "−1": {"r²SCAN at the core": "4 C + 1 Si at 2.08–2.58 Å, 2.0 μB", "r²SCAN in the perfect crystal": "4 C at 1.98–2.03 Å, 2.0 μB", "binding_eV": {"r²SCAN": 2.93, "HSE06": 3.05}}, "−2": {"r²SCAN at the core": "4 C + 1 Si at 2.20–2.49 Å, 1.0 μB, but not stable while the clean core is neutral, so the core itself may hold these carriers", "r²SCAN in the perfect crystal": "4 C at 2.01–2.03 Å, 1.0 μB"}, "−3": {"r²SCAN at the core": "4 C + 1 Si at 2.15–2.43 Å, 0.0 μB, but not stable while the clean core is neutral, so the core itself may hold these carriers", "r²SCAN in the perfect crystal": "4 C at 2.03–2.04 Å, 0.0 μB"}}, "charge_levels": {"about": "Transitions between the charges that count, in eV above the perfect crystal's valence edge, so with no shallow, hydrogen-like ones. HSE06 has only the charges that r²SCAN makes stable in or near its gap, at the core or in the crystal. The core's are given only within the window in which the clean core stays neutral, as judged by the clean array's bands and by opening or forming a bond to trap two carriers, with like trials of one. Here it's narrowed by a deeper trap, which separate runs found by relaxing a guest's charged form without the guest.", "r²SCAN": {"crystal's_gap": 2.61, "in_the_perfect_crystal": {"+1/0": 0.01, "0/−1": 0.99, "−1/−2": 1.63, "−2/−3": 2.32}, "window": [0.69, 1.22], "at_the_core": {"0/−1": 0.88}, "binding_eV_with_the_Fermi_level_at_the_window's_ends": [2.82, 2.93]}, "HSE06": {"crystal's_gap": 3.14, "in_the_perfect_crystal": {"+1/0": 0.06, "0/−1": 1.26, "−1/−2": 1.86, "−2/−3": 2.74}, "window": [0.97, 1.71], "at_the_core": {"0/−1": 1.18}, "binding_eV_with_the_Fermi_level_at_the_window's_ends": [2.97, 3.05]}}, "by_place": {"about": "r²SCAN's binding at each unlike place that it relaxed, with the charge −1 there and in the perfect crystal. The crystal has hexagonal and cubic sites, and the reference is the lower, so a place of the other sort includes their difference.", "columns": ["x from the core's middle (Å)", "y", "the clean site's volume (% over the crystal's)", "nearest atoms", "binding (eV)"], "rows": [[0.6, -0.6, 36.3, "4 C + 1 Si at 2.08–2.58 Å", 2.93], [-0.2, -0.2, 36.3, "2 C + 2 Si at 1.90–2.45 Å, with 0 μB, for 2 in the crystal", 2.84], [-1.9, 0.2, 27.3, "3 C at 1.94–1.95 Å, with 0 μB, for 2 in the crystal", 2.48], [1.6, 1.1, 13.6, "3 C + 1 Si at 1.91–2.19 Å, with 0 μB, for 2 in the crystal", 1.33], [-5.8, 8.9, 0.4, "4 C at 1.98–2.04 Å", 0.02, "between the dislocations"]]}, "structures_in_r²SCAN": {"about": "Of the main states. Atoms are given in Å from the guest, with z along the line, and at the core y normal to {1-100}. The crystal's nearest neighbours are 1.89 Å apart. A Löwdin charge depends on its basis, and suits only a comparison of the two places.", "clean_core": {"period_ang": 10.08, "in_10.08_ang_of_line": {"rings_of_3_4_5_or_7_atoms": {"4": 1, "5": 2, "7": 2}, "atoms_without_their_four_usual_neighbours": {"C bonded to 1 C and 3 Si": 2, "C bonded to 3 Si": 3, "Si bonded to 3 C": 3, "Si bonded to 3 C and 1 Si": 2}}, "shortest_and_longest_bonds_ang": {"Si–C": [1.74, 2.07], "Si–Si": [2.21, 2.21], "C–C": [1.63, 1.63]}, "least_and_greatest_bond_angle_deg": [81, 135]}, "at_the_core": {"ang_from_the_core's_middle": 0.9, "side": "away from the extra half-plane (stretched)", "clean_site's_Voronoi_volume_percent_over_the_crystal's": 36.3, "clean_site's_neighbours": {"C": 3}, "electron's_potential_energy_at_the_clean_site_over_the_far_atoms'_eV": -0.25, "nearest_atoms": "4 C + 1 Si at 2.08–2.58 Å", "ang_off_its_site": 0.62, "host_atoms_that_moved_over_0.3_bonds": 0, "Lowdin_charge_e": 0.98, "moment_added_to_the_cell_muB": 2.0, "guest's_Hirshfeld_moment_muB": 0.32, "charge_correction_eV": 0.08, "atoms": ["Cu 0.00 0.00 0.00", "C 0.44 -0.31 2.01", "C -0.13 -2.12 -0.56", "C 2.04 0.66 -0.56", "Si -0.27 2.45 0.12", "C -2.42 0.71 -0.55", "Si 1.89 0.59 -2.41", "Si -0.13 -2.03 -2.42", "C -0.30 2.50 1.93", "Si -0.04 -2.04 2.58", "Si 2.05 0.56 2.54", "Si 1.46 -3.00 0.06", "Si -2.25 0.61 -2.39"]}, "in_the_perfect_crystal": {"nearest_atoms": "4 C at 1.98–2.03 Å", "ang_off_its_site": 0.07, "host_atoms_that_moved_over_0.3_bonds": 0, "Lowdin_charge_e": 1.12, "moment_added_to_the_cell_muB": 2.0, "guest's_Hirshfeld_moment_muB": 0.62, "charge_correction_eV": 0.09, "atoms": ["Cu 0.00 0.00 0.00", "C -1.59 -0.92 -0.76", "C 0.07 0.04 1.98", "C 1.67 -0.92 -0.71", "C 0.04 1.90 -0.71", "Si -1.47 -0.85 2.47", "Si -1.50 -2.62 -0.06", "Si -3.02 0.02 -0.06", "Si 1.58 -2.63 -0.04", "Si 1.58 -0.85 2.49", "Si 0.05 1.79 2.49", "Si -1.49 2.68 -0.04", "Si -1.51 -0.87 -2.57", "Si 3.11 0.02 -0.03", "Si 1.57 2.68 -0.03", "Si 1.57 -0.86 -2.56", "Si 0.04 1.79 -2.56"]}}, "notes_on_the_results": {"doubts": ["In r²SCAN the clean cell would itself take up charge at that Fermi level, so the neutral line isn't the true reference there.", "The cell's two cores are bonded differently, and the defect's has more dangling bonds than the other, so a better rebuilt core would probably bind less."]}, "run_times": ["r²SCAN relaxation of the host alone in the dipole's cell, with a search for lower electronic states, in our DFT code (480 atoms): 604 s on 16 vCPUs (AMD EPYC).", "a search of a defect's sites and shapes, with the learned potential PET-MAD, 2 runs (480 atoms): 249 to 438 s each on 16 vCPUs (AMD EPYC).", "r²SCAN relaxation of the defect in the dipole's cell, with a search for lower electronic states, in our DFT code, 30 runs (480 atoms): 25 to 300 s each on one H100.", "relaxations with a learned potential, and not DFT, 13 runs (480 atoms): 4 to 17 s each on one shared H100.", "r²SCAN relaxation of the host after the guest has left, in the dipole's cell, with a search for lower electronic states, in our DFT code, 5 runs (480 atoms): 23 to 28 s each on one H100.", "HSE06 single point of the defect in the dipole's cell, with a search for lower electronic states, in our DFT code, 5 runs (480 atoms): 32 to 44 s each on one H100.", "HSE06 single point of the host alone in the dipole's cell, with a search for lower electronic states, in our DFT code (480 atoms): 24 s on one H200.", "r²SCAN relaxation of carriers that the clean core traps, in the dipole's cell, with a search for lower electronic states, in our DFT code, 13 runs (480 atoms): 650 to 3,974 s each on 16 vCPUs (AMD EPYC, Intel Xeon).", "HSE06 single point of carriers that the clean core traps, in the dipole's cell, with a search for lower electronic states, in our DFT code, 2 runs (480 atoms): 26 to 27 s each on one H200.", "HSE06 single point of carriers that the clean core traps, in the dipole's cell, with a search for lower electronic states, in our DFT code, 4 runs (480 atoms): 965 to 1,802 s each on 16 vCPUs (AMD EPYC, AMD EPYC 9755, Intel Xeon).", "r²SCAN relaxation of the host after the guest has left, in the dipole's cell, with a search for lower electronic states, in our DFT code (480 atoms): 831 s on 16 vCPUs (Intel Xeon).", "dielectric-dependent r²SCAN hybrid single point of the defect in the dipole's cell, with a search for lower electronic states, in our DFT code (480 atoms): 55 s on one H100.", "dielectric-dependent r²SCAN hybrid single point of the host alone in the dipole's cell, with a search for lower electronic states, in our DFT code (480 atoms): 31 s on one H200.", "r²SCAN relaxation of the host alone in the perfect supercell, with a search for lower electronic states, in our DFT code (480 atoms): 204 s on 16 vCPUs (AMD EPYC).", "r²SCAN relaxation of the defect in the perfect supercell, with a search for lower electronic states, in our DFT code, 17 runs (480 atoms): 21 to 158 s each on one H100.", "HSE06 single point of the defect in the perfect supercell, with a search for lower electronic states, in our DFT code, 5 runs (480 atoms): 29 to 79 s each on one H100.", "HSE06 single point of the host alone in the perfect supercell, with a search for lower electronic states, in our DFT code (480 atoms): 27 s on one H100.", "dielectric-dependent r²SCAN hybrid single point of the defect in the perfect supercell, with a search for lower electronic states, in our DFT code (480 atoms): 84 s on one H100.", "dielectric-dependent r²SCAN hybrid single point of the host alone in the perfect supercell, with a search for lower electronic states, in our DFT code (480 atoms): 33 s on one H100."]}